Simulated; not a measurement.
{"capacitor": "A film of wurtzite ZnO (0001), 8 cation planes thick, at the polar bulk's lattice, between N-ended MoN(0001) electrodes", "model": "It's a periodic stack at 0 K, which starts as one domain with abrupt, coherent interfaces, though the search may move their outermost anions. One slab of the electrode joins the film's top to the next image's bottom, which shorts the capacitor. The cell's area is 27.1 Å², each plane has 3 of the film's cations, and the electrodes are strained onto it. Unless a change is named, the film starts stoichiometric, in whole bilayers. Polarisation is counted from the flat, layered form's, so it points to the metal-polar face.", "method": "Plane-wave PAW DFT in VASP 6.6.1 at 520 eV, with 6 irreducible k-points, Gaussian smearing of 0.15 eV and no spin. For each face the learned potential PET-MAD proposed structures, from a basin-hopping search of the registry and the outermost atoms' places, at one orientation of the electrode. The whole stack's atoms and its third cell vector were then relaxed in r²SCAN+rVV10, with PET-MAD proposing the steps. Every other method is a single point on that structure. A barrier is the distance from the Fermi level to the film's band edge, extrapolated to its outermost cations along the straight line of the electrostatic potential at its middle's atoms, whose slope is the field. In a polar (001) fluorite that line is fitted with a tail from each face, which falls to 31% a plane, so its field is the one that the middle would have without the faces' distortions. r²SCAN+rVV10's edges are those of a crystal that repeats the film's middle, on a Γ-centred mesh and without spin–orbit coupling. Each other method's edges are those, moved by its difference from r²SCAN+rVV10 in the bulk. r²SCAN+rVV10, PBEsol, LDA and RPBE, whose gaps are too small, are each self-consistent in the whole stack. The values with HSE06's edges keep r²SCAN+rVV10's potential and Fermi level in the stack. The polarisation is the Berry phase of the crystal that repeats the middle, and the displacement field adds the electrons' response to the film's field, by PBEsol's optical permittivity. A layer's offset is null where it lacks a fifth or more of the bulk's anions. A contact is a pair within 1.2 times the sum of its covalent radii, and isn't a bond where anions lie between two metals.", "known_errors": "These ideal interfaces miss our marks against measured ones, which are rough, oxidised and full of defects. Our 52 barriers with HSE06's edges are a mean of 0.6 eV (28%) off, counting three that we couldn't calculate as wholly wrong, and their changes between electrodes 0.47 eV (94%), with 71% of signs right. In GaN the Fermi level always came out too near the valence band, by up to 1.2 eV. In our own tests, HSE06 in the whole stack differed from its edges alone by a mean of 0.15 eV, and by up to 0.7 (25%). An electrode twice as thick moved two stacks' barriers by up to 0.07 eV (3%), and Quantum ESPRESSO matched VASP's PBEsol barriers to a mean of 0.01 eV (under 1%). The barriers' changes on switching also miss our mark. Eight are a mean of 0.7 eV (130%) from measured ones, which is worse than guessing no change. SrRuO₃'s screening length on BaTiO₃ is 2.1 and 3.4 times two measured ones. An electrode twice as thick moved two stacks' changes by 0.05 eV (14 and 10%). Faces of nearly the same energy can have very different barriers, and the search can miss a lower one. Between HfO₂, Hf₀.₅Zr₀.₅O₂ and ZrO₂ on one electrode, beyond the usual shift between those films, 30% of the barriers differed by over 0.25 eV (14% of their mean), and the worst by 2.5 eV, which can reverse the change on switching. So such a difference may come from the face that was found, and not from the film or electrode.", "numerical_checks": "The relaxation took 16 DFT points, and left a largest force of 0.022 eV/Å. A single point with spin ended with no moment over 0.05 µB. A finer k-mesh moves PBEsol's barriers by up to 0.020 eV (2.8% of its gap), and the voltage across the film from -0.506 to -0.535 V (by 6%).", "doubts": ["Some of these results are doubtful; see the notes after them."], "the_film's_bulk": {"lattice": "stress-free", "atoms_in_its_cell": 4, "that_cell's_r²SCAN+rVV10_edges_A": [3.227, 3.227, 5.199], "angles_deg": [90.0, 90.0, 120.0], "gaps_eV": {"r²SCAN+rVV10": 1.19, "PBEsol": 0.71, "LDA": 0.76, "RPBE": 0.91, "HSE06": 2.55}, "the_polar_phase's_r²SCAN+rVV10_polarisation_across_the_film_uC_per_cm2": 85.2, "its_PBEsol_optical_permittivity": 4.97}, "the_electrodes": {"crystal": "NiAs-type MoN", "face": "N-ended MoN(0001)", "r²SCAN+rVV10_bulk_a_b_c_A": [2.852, 2.852, 5.681], "principal_strains_to_fit_the_film_percent": [-2.0, -2.0], "atomic_planes": 7, "atoms_in_its_first_plane": {"N": 4}}, "on_switching": {"about": "The downward state is the upward one inverted. Each polarity has its own lowest interfaces, so these include any change in their bonding or registry, which a real electrode may not follow. The effective screening length is ε₀ times the barrier's change over the displacement field's, and is negative where that bonding outweighs the imperfect screening.", "either_electrode": {"electron_barrier_with_the_polarisation_pointing_away_less_towards_it_eV": {"r²SCAN+rVV10": 0.5, "PBEsol": 0.51, "LDA": 0.52, "RPBE": 0.49, "the_methods_agree_in_sign": "yes", "PBEsol_on_a_finer_k-mesh": 0.53}, "r²SCAN+rVV10_effective_screening_length_A": 0.027}}, "polarised_upwards": {"outcome": "It stays polar, with 97% of the bulk's polarisation across its middle.", "between_the_outermost_cation_planes_A": 18.22, "barriers_at_the_bottom_and_top_eV": {"HSE06's edges on r²SCAN+rVV10's line-up": {"for_electrons": [1.86, 1.36], "for_holes": [0.7, 1.2]}, "r²SCAN+rVV10": {"for_electrons": [1.41, 0.91], "for_holes": [-0.22, 0.28]}, "PBEsol": {"for_electrons": [0.93, 0.43], "for_holes": [-0.22, 0.29]}, "LDA": {"for_electrons": [0.98, 0.47], "for_holes": [-0.22, 0.3]}, "RPBE": {"for_electrons": [1.13, 0.64], "for_holes": [-0.21, 0.28]}, "PBEsol_on_a_finer_k-mesh": {"for_electrons": [0.94, 0.41], "for_holes": [-0.23, 0.31]}}, "upward_field_in_the_film_MV_per_cm": {"r²SCAN+rVV10": -2.7, "PBEsol": -2.8, "LDA": -2.8, "RPBE": -2.7}, "r²SCAN+rVV10_in_the_middle": {"upward_polarisation_of_its_structure_at_no_field_uC_per_cm2": 82.5, "upward_displacement_field_uC_per_cm2": 81.3, "strain_across_the_film_percent": -0.4}, "r²SCAN+rVV10_cation_planes_from_the_bottom": {"height_A": [0.0, 2.59, 5.19, 7.78, 10.37, 12.97, 15.57, 18.22], "cations'_offset_above_their_layer's_anions_A": [0.18, 0.5, 0.58, 0.6, 0.61, 0.62, 0.62, 0.68], "that_offset_in_the_bulk_A": [0.63, 0.63, 0.63, 0.63, 0.63, 0.63, 0.63, 0.63], "states_at_the_Fermi_level_per_eV_and_cation": [0.25, 0.33, 0.11, 0.05, 0.026, 0.017, 0.026, 0.046], "cations'_mean_Bader_charge_e": [1.33, 1.31, 1.27, 1.27, 1.27, 1.27, 1.27, 1.29]}, "r²SCAN+rVV10_interfaces": {"bottom": {"outermost_cations_to_the_electrode's_first_plane_A": 2.22, "that_plane's_buckling_A": 0.08, "outermost_non-metals'_heights_beyond_those_cations_A": {"O": [-0.18, -0.08, 0.79]}, "contacts_from_the_film_to_the_electrode": [{"pair": "O–N", "per_nm2": 3.7, "shortest_and_mean_A": [1.38, 1.38]}, {"pair": "Zn–N", "per_nm2": 3.7, "shortest_and_mean_A": [2.26, 2.26]}], "Bader_charge_of_the_electrode's_nearer_half_e_per_nm2": -1.14, "outermost_non-metals'_mean_Bader_charges_e": {"O": -1.05}, "search": "Of 192 structures relaxed on PET-MAD, no other was distinct and low enough to try in DFT."}, "top": {"outermost_cations_to_the_electrode's_first_plane_A": 1.89, "that_plane's_buckling_A": 0.01, "outermost_non-metals'_heights_beyond_those_cations_A": {"O": [-0.68, -0.68, -0.67]}, "contacts_from_the_film_to_the_electrode": [{"pair": "Zn–N", "per_nm2": 11.1, "shortest_and_mean_A": [2.07, 2.08]}, {"pair": "Zn–Mo", "per_nm2": 11.1, "shortest_and_mean_A": [3.28, 3.28]}], "Bader_charge_of_the_electrode's_nearer_half_e_per_nm2": -4.04, "outermost_non-metals'_mean_Bader_charges_e": {"O": -1.23}, "search": "Of 192 structures relaxed on PET-MAD, no other was distinct and low enough to try in DFT."}}, "r²SCAN+rVV10_structure": {"formula": "O24Zn24N16Mo12", "cell_A": [[0.0, 5.59, 0.0], [-4.841, 2.795, 0.0], [-1.569, -1.793, 30.568]], "atoms_x_y_z_A": "N -0.82 5.09 -4.94; N -0.81 2.29 -4.92; N -3.26 6.49 -4.87; N -3.24 3.69 -4.81; Mo -1.63 6.49 -3.48; Mo -1.60 3.70 -3.47; Mo -4.07 5.11 -3.45; Mo -4.07 7.86 -3.44; N -0.83 5.10 -2.25; N -0.85 2.31 -2.24; N -3.23 6.47 -2.22; N -3.24 3.70 -2.17; O -3.19 3.75 -0.79; Zn -3.17 5.72 -0.09; Zn -1.50 2.80 -0.04; O -4.79 6.59 0.08; Zn -4.78 2.84 0.13; O -1.54 0.97 0.18; O -3.21 5.53 2.04; O -1.66 2.89 2.06; O -4.73 2.86 2.16; Zn -1.61 0.97 2.47; Zn -4.80 6.53 2.51; Zn -3.18 3.78 2.79; O -1.61 0.97 4.52; O -4.82 6.55 4.55; O -3.20 3.77 4.74; Zn -0.03 0.02 5.16; Zn -1.56 2.80 5.20; Zn -3.20 5.67 5.20; O -4.83 2.83 7.16; O -1.58 2.82 7.18; O -3.20 5.64 7.19; Zn -3.21 3.76 7.74; Zn -4.82 6.56 7.79; Zn -1.59 0.97 7.80; O -3.21 3.76 9.74; O -4.82 6.56 9.77; O -1.59 0.97 9.78; Zn -1.60 2.83 10.37; Zn -3.21 5.62 10.37; Zn -4.81 2.83 10.38; O -1.59 2.83 12.35; O -3.20 5.62 12.35; O -4.81 2.83 12.36; Zn -1.59 0.96 12.97; Zn -4.81 6.55 12.97; Zn -3.20 3.76 12.98; O -1.58 0.97 14.95; O -3.20 3.75 14.95; O -4.80 6.54 14.95; Zn -4.82 2.81 15.57; Zn -3.18 5.61 15.57; Zn -1.58 2.83 15.58; O -0.01 5.59 17.53; O -1.59 2.86 17.54; O -3.16 5.59 17.54; Zn -3.22 3.74 18.21; Zn -1.59 0.98 18.22; Zn -4.79 6.54 18.22; N -1.59 4.70 20.10; N -3.98 3.31 20.10; N -4.05 6.12 20.10; N -1.59 1.86 20.11; Mo -3.20 1.90 21.34; Mo -3.20 4.71 21.34; Mo -0.81 3.29 21.35; Mo -0.78 0.49 21.36; N -4.03 6.10 22.73; N -3.99 3.30 22.75; N -1.61 4.70 22.80; N -1.59 1.89 22.83; Mo -3.30 4.73 24.21; Mo -3.29 7.46 24.22; Mo -0.68 0.45 24.24; Mo -0.70 3.35 24.24"}}, "notes_on_the_results": {"doubts": ["In this stack, the bottom electrode's plane 1, counted from the film, slid over the next by 1.6 Å, out of its crystal's stacking.", "In this stack, the top electrode's plane 1, counted from the film, slid over the next by 1.6 Å, out of its crystal's stacking.", "In this stack, in r²SCAN+rVV10 a band edge at a face is past the Fermi level, so carriers have spilled into the film and fill its middle. "]}, "run_times": ["r²SCAN+rVV10 relaxation of the film's bulk crystal in VASP (4 atoms): 208 s on 32 vCPUs (AMD EPYC).", "r²SCAN+rVV10, PBEsol, LDA, RPBE, TASK band edges of the film's bulk crystal in VASP (4 atoms): 60 s on 32 vCPUs (AMD EPYC).", "HSE06 band edges of the film's bulk crystal in VASP (4 atoms): 144 s on 32 vCPUs (AMD EPYC).", "r²SCAN+rVV10 Berry phases and PBEsol optical permittivity of the film's bulk crystal in VASP (4 atoms): 251 s on 32 vCPUs (AMD EPYC).", "r²SCAN+rVV10 relaxation of an electrode's bulk crystal in VASP (4 atoms): 337 s on 16 vCPUs (Intel Xeon).", "search for an interface's structure with the learned potential PET-MAD, 2 runs (52 atoms): 234 to 262 s each on 32 vCPUs (AMD EPYC, Intel Xeon).", "first relaxation of a capacitor with the learned potential PET-MAD (76 atoms): 13 s on 8 vCPUs (Intel Xeon).", "r²SCAN+rVV10 relaxation of a capacitor in VASP, with steps from PET-MAD, 2 runs (76 atoms): 3,337 to 3,763 s each on 32 vCPUs (AMD EPYC).", "r²SCAN+rVV10 single point of a capacitor in VASP, with Bader charges by critic2 (76 atoms): 713 s on 32 vCPUs (AMD EPYC).", "PBEsol, LDA, RPBE single points of a capacitor in VASP (76 atoms): 635 s on 32 vCPUs (Intel Xeon).", "PBEsol single point of a capacitor in VASP (76 atoms): 612 s on 32 vCPUs (AMD EPYC).", "r²SCAN+rVV10 single point of a capacitor with spin in VASP (76 atoms): 1,212 s on 32 vCPUs (AMD EPYC).", "r²SCAN+rVV10 band edges and Berry phase of a crystal that repeats the film's middle in VASP (4 atoms): 38 s on 32 vCPUs (AMD EPYC)."]}